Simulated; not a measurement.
{"series": "The ions of Ir(MeCp)(CO)ₙ, in the gas", "what_changes": "the number of CO ligands, n", "about": "These values are gathered from the members' own records, and the series may have further members that aren't given here. A pair of members is compared in the methods that have both. The methods disagree on it if two put it in opposite orders, each by more than any stated margin, and it's otherwise too close to tell if one is within that margin. Signs are counted likewise. A percentage is null where the mean size is within the margin. Agreement between methods doesn't show that they're right.", "quantities": [{"quantity": "the vertical ionisation energy, in eV", "methods_and_checks": ["Single points in PySCF, in a triple-zeta basis with diffuse functions (quadruple zeta for CCSD(T)), on ωB97X-D3(BJ) structures, with a shared spin–orbit shift and, unless the value is vertical, zero-point energy. A member may never have been made. The check that follows covers only the members that are marked as within it. On 24 measured vertical ionisation energies of transition metals' compounds (d⁰ and d¹⁰ halides and oxides, metallocenes and two carbonyls), ωB97M-V is off by a mean of 0.22 eV (2.3%), which passes the limit of 5% that was set beforehand, as do its trends."], "members": [{"member": "Ir(MeCp)", "note": "In r²SCAN-D4, Ir(MeCp)⁺ at the neutral's structure slid away from the electronic state that it started in.", "ωB97M-V": 6.32, "PBE0-D3(BJ)": 6.39, "r²SCAN-D4": 6.5, "B2GP-PLYP-D3(BJ)": 6.29, "CCSD(T)": 6.38}, {"member": "Ir(MeCp)(CO)", "note": "The singlet of Ir(MeCp)(CO) lies too close to its triplet to be sure of its spin.", "ωB97M-V": 6.96, "PBE0-D3(BJ)": 6.99, "r²SCAN-D4": 7.08, "B2GP-PLYP-D3(BJ)": 6.93}, {"member": "Ir(MeCp)(CO)2", "ωB97M-V": 7.54, "PBE0-D3(BJ)": 7.52, "r²SCAN-D4": 7.49, "B2GP-PLYP-D3(BJ)": 7.59}], "agreement": {"margin": 0.05, "all methods": {"on_each_member's_sign": {"agree": 3, "disagree": 0}, "on_each_pair's_order": {"agree": 3, "disagree": 0}}, "PBE0-D3(BJ) against ωB97M-V": {"on_each_member's_sign": {"agree": 3, "disagree": 0}, "on_each_pair's_order": {"agree": 3, "disagree": 0}, "mean_difference": 0.0267, "mean_absolute_difference_as_percent_of_the_mean_size": 0.6, "mean_absolute_difference_in_changes_between_members_as_percent_of_their_mean_size": 7.4}, "r²SCAN-D4 against ωB97M-V": {"on_each_member's_sign": {"agree": 3, "disagree": 0}, "on_each_pair's_order": {"agree": 3, "disagree": 0}, "mean_difference": 0.0833, "mean_absolute_difference_as_percent_of_the_mean_size": 1.7, "mean_absolute_difference_in_changes_between_members_as_percent_of_their_mean_size": 18.9}, "B2GP-PLYP-D3(BJ) against ωB97M-V": {"on_each_member's_sign": {"agree": 3, "disagree": 0}, "on_each_pair's_order": {"agree": 3, "disagree": 0}, "mean_difference": -0.00333, "mean_absolute_difference_as_percent_of_the_mean_size": 0.5, "mean_absolute_difference_in_changes_between_members_as_percent_of_their_mean_size": 6.6}}}, {"quantity": "the adiabatic ionisation energy, in eV", "methods_and_checks": ["Single points in PySCF, in a triple-zeta basis with diffuse functions (quadruple zeta for CCSD(T)), on ωB97X-D3(BJ) structures, with a shared spin–orbit shift and, unless the value is vertical, zero-point energy. A member may never have been made. Each ion has the lowest form that any start reached. Other isomers weren't searched for, and may lie lower. The check that follows covers only the members that are marked as within it. On 23 measured adiabatic ionisation energies of transition metals' compounds (small oxides, carbonyls, Cp compounds and three monofluorides), ωB97M-V is off by a mean of 0.22 eV (2.9%), which passes the limit of 5% that was set beforehand, as do its trends."], "members": [{"member": "Ir(MeCp)", "ωB97M-V": 6.18, "PBE0-D3(BJ)": 6.22, "r²SCAN-D4": 6.38, "B2GP-PLYP-D3(BJ)": 6.13, "CCSD(T)": 6.23}, {"member": "Ir(MeCp)(CO)", "note": "The singlet of Ir(MeCp)(CO) lies too close to its triplet to be sure of its spin.", "ωB97M-V": 6.69, "PBE0-D3(BJ)": 6.74, "r²SCAN-D4": 6.87, "B2GP-PLYP-D3(BJ)": 6.69}, {"member": "Ir(MeCp)(CO)2", "ωB97M-V": 7.17, "PBE0-D3(BJ)": 7.23, "r²SCAN-D4": 7.26, "B2GP-PLYP-D3(BJ)": 7.36}], "agreement": {"margin": 0.05, "all methods": {"on_each_member's_sign": {"agree": 3, "disagree": 0}, "on_each_pair's_order": {"agree": 3, "disagree": 0}}, "PBE0-D3(BJ) against ωB97M-V": {"on_each_member's_sign": {"agree": 3, "disagree": 0}, "on_each_pair's_order": {"agree": 3, "disagree": 0}, "mean_difference": 0.05, "mean_absolute_difference_as_percent_of_the_mean_size": 0.7, "mean_absolute_difference_in_changes_between_members_as_percent_of_their_mean_size": 2.0}, "r²SCAN-D4 against ωB97M-V": {"on_each_member's_sign": {"agree": 3, "disagree": 0}, "on_each_pair's_order": {"agree": 3, "disagree": 0}, "mean_difference": 0.157, "mean_absolute_difference_as_percent_of_the_mean_size": 2.3, "mean_absolute_difference_in_changes_between_members_as_percent_of_their_mean_size": 11.1}, "B2GP-PLYP-D3(BJ) against ωB97M-V": {"on_each_member's_sign": {"agree": 3, "disagree": 0}, "on_each_pair's_order": {"agree": 3, "disagree": 0}, "mean_difference": 0.0467, "mean_absolute_difference_as_percent_of_the_mean_size": 1.2, "mean_absolute_difference_in_changes_between_members_as_percent_of_their_mean_size": 24.2}}}, {"quantity": "the adiabatic electron affinity, in eV", "methods_and_checks": ["Single points in PySCF, in a triple-zeta basis with diffuse functions (quadruple zeta for CCSD(T)), on ωB97X-D3(BJ) structures, with a shared spin–orbit shift and, unless the value is vertical, zero-point energy. A member may never have been made. Each ion has the lowest form that any start reached. Other isomers weren't searched for, and may lie lower. The check that follows covers only the members that are marked as within it. On 36 measured adiabatic electron affinities of transition metals' compounds (mostly oxides and carbonyls, with only two halides), ωB97M-V is off by a mean of 0.20 eV (9.8%), which passes the limit of 12% that was set beforehand, as do its trends."], "members": [{"member": "Ir(MeCp)", "ωB97M-V": 1.07, "PBE0-D3(BJ)": 1.08, "r²SCAN-D4": 1.17, "B2GP-PLYP-D3(BJ)": 1.11, "CCSD(T)": 1.23}, {"member": "Ir(MeCp)(CO)", "note": "The singlet of Ir(MeCp)(CO) lies too close to its triplet to be sure of its spin.", "ωB97M-V": 1.48, "PBE0-D3(BJ)": 1.51, "r²SCAN-D4": 1.55, "B2GP-PLYP-D3(BJ)": 1.76}, {"member": "Ir(MeCp)(CO)2", "ωB97M-V": 0.07, "PBE0-D3(BJ)": 0.23, "r²SCAN-D4": 0.45, "B2GP-PLYP-D3(BJ)": 0.31}], "agreement": {"margin": 0.05, "all methods": {"on_each_member's_sign": {"agree": 3, "disagree": 0}, "on_each_pair's_order": {"agree": 3, "disagree": 0}}, "PBE0-D3(BJ) against ωB97M-V": {"on_each_member's_sign": {"agree": 3, "disagree": 0}, "on_each_pair's_order": {"agree": 3, "disagree": 0}, "mean_difference": 0.0667, "mean_absolute_difference_as_percent_of_the_mean_size": 7.6, "mean_absolute_difference_in_changes_between_members_as_percent_of_their_mean_size": 10.6}, "r²SCAN-D4 against ωB97M-V": {"on_each_member's_sign": {"agree": 3, "disagree": 0}, "on_each_pair's_order": {"agree": 3, "disagree": 0}, "mean_difference": 0.183, "mean_absolute_difference_as_percent_of_the_mean_size": 21.0, "mean_absolute_difference_in_changes_between_members_as_percent_of_their_mean_size": 22.0}, "B2GP-PLYP-D3(BJ) against ωB97M-V": {"on_each_member's_sign": {"agree": 3, "disagree": 0}, "on_each_pair's_order": {"agree": 3, "disagree": 0}, "mean_difference": 0.187, "mean_absolute_difference_as_percent_of_the_mean_size": 21.4, "mean_absolute_difference_in_changes_between_members_as_percent_of_their_mean_size": 17.0}}}, {"quantity": "the peak of the total cross section for ionisation by electrons, in Å²", "methods_and_checks": ["The binary-encounter-Bethe (BEB) model, on PySCF's Hartree–Fock orbitals with its threshold moved to DFT's ionisation energy, or on G₀W₀'s levels from ωB97X-D3(BJ). Both have core potentials beyond Ne. On 1 measured peak cross section of a transition metal's compound, BEB on Hartree–Fock's levels is off by 0.30 Å² (2.0%), but that is too few to judge."], "members": [{"member": "Ir(MeCp)", "BEB on Hartree–Fock's levels": 20.1, "BEB on G₀W₀'s levels": 24.5}, {"member": "Ir(MeCp)(CO)", "note": "The singlet of Ir(MeCp)(CO) lies too close to its triplet to be sure of its spin.", "BEB on Hartree–Fock's levels": 21.3, "BEB on G₀W₀'s levels": 25.4}, {"member": "Ir(MeCp)(CO)2", "BEB on Hartree–Fock's levels": 23.1, "BEB on G₀W₀'s levels": 27.4}], "agreement": {"BEB on G₀W₀'s levels against BEB on Hartree–Fock's levels": {"on_each_member's_sign": {"agree": 3, "disagree": 0}, "on_each_pair's_order": {"agree": 3, "disagree": 0}, "mean_difference": 4.27, "mean_absolute_difference_as_percent_of_the_mean_size": 19.8, "mean_absolute_difference_in_changes_between_members_as_percent_of_their_mean_size": 10.0}}}, {"quantity": "the mean static electronic polarisability, in Å³", "methods_and_checks": ["ωB97M-V without its VV10 term, in PySCF, with all electrons in x2c-TZVPPall and diffuse functions. The polarisability is the electronic part alone, from the dipole in small static fields. The check that follows covers only the members that are marked as within it. On 16 measured polarisabilities (of hydrides, halides, three metallocenes and OsO4), ωB97M-V is off by a mean of 0.31 Å³ (3.6%), which passes the limit of 6% that was set beforehand, as do its trends."], "members": [{"member": "Ir(MeCp)", "ωB97M-V": 18.1}, {"member": "Ir(MeCp)(CO)", "note": "The singlet of Ir(MeCp)(CO) lies too close to its triplet to be sure of its spin.", "ωB97M-V": 18.0}, {"member": "Ir(MeCp)(CO)2", "ωB97M-V": 19.2}]}]}